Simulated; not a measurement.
{"material": "amorphous BScO₃ on 4H-SiC", "family": "amorphous insulators on GaN and silicon carbide", "design": {"channel": "4H-SiC", "host": "Sc", "guest": "B", "share": 0.5, "nitrogen": 0}, "what": "band alignment of amorphous BScO₃ on 4H-SiC(0001)", "method": "The line-up is the mean of 10 stacks in r²SCAN, and the insulator's edges are the median of 6 vibrating cells in dielectric-dependent PBE0. All were quenched with the learned potential PET-MAD. The channel's edges are HSE06's, with spin–orbit coupling. The code is our DFT code, but for the channel's lattice and spin–orbit shift and the permittivity, which are VASP's. The interfaces are abrupt, with no interlayer. A stack has a gap if r²SCAN gives it over 0.3 eV at its one k-point. The others are averaged in, and the barriers are unsound if they are the majority. The optical permittivity is from r²SCAN in VASP.", "check_against_measurements": {"summary": "Barriers for holes were compared with 18 photoemission values from three groups, mostly of simple oxides on GaN. A change of insulator within one group's values was 0.63 eV off, against 1.03 eV for predicting no change, but among the metal oxides alone it was hardly better than predicting no change. Barriers for electrons failed the same check (1.6 eV off, no better than no change), and oxynitrides, the interface's own dipole and the other properties are unchecked.", "properties": {"barrier for holes": {"bar": "missed, with an error in a change of 0.63 eV, where 0.5 was allowed and predicting no change gives 1.03", "least_change_taken_as_resolved": "0.65 eV"}}, "failed": {"barrier for electrons": "an error in a change of 1.63 eV, against a bar of 0.50 and 1.60 for predicting no change"}}, "known_limit": "Against 12 measured cases on GaN and SiC, ten of this method's conduction edges were within about 0.8 eV, as often high as low. MgO's was about 3 eV too low, and that of an oxide of Al and Ti 1.5 eV too high. So a change in the barrier for electrons between insulators was no better than predicting none.", "caveats": ["By our own rule, a cell is partly crystallised if its cations' strongest Bragg peak is over half a perfect crystal's. Glassy ones have 0.15 to 0.4 of it, and some lie between.", "The hybrid's gaps of these glasses can miss those of real films by about 2 eV either way. Silica's is 9.9 eV against a measured 8.9 (Afanas'ev and Stesmans, 2000), and MgO's barriers on GaN are 2.3 eV for holes and 0.1 for electrons, against a measured 1.2 and 2.8 (Supardan and colleagues, 2019)."], "percent_of_stacks_with_a_gap": 100.0, "channel_gap_ev": 3.137, "values": {"electron_barrier_ev": 1.554, "hole_barrier_ev": 2.8, "insulator_gap_ev": 7.491, "density_g_cm3": 2.6, "optical_permittivity": 2.929}, "standard_errors_of_sampling": {"electron_barrier_ev": 0.151, "hole_barrier_ev": 0.147, "insulator_gap_ev": 0.126, "density_g_cm3": 0.051, "optical_permittivity": 0.048}, "partly_crystallised_but_counted_with_the_rest": {"stacks": "0 of 10", "cells_of_the_glass": "0 of 6"}, "definitions": "The barrier for holes is the channel's valence edge less the insulator's, and that for electrons is the insulator's conduction edge less the channel's. By our own rule, the glass's valence edge passes over one filled level for every 20 anions, which in oxides usually puts it 0.2 to 0.7 eV under the highest, and with nitrogen can put it further. Its conduction edge passes over up to as many empty levels that are spread over fewer than ten atoms.", "run_times": ["r²SCAN and HSE06 on the channel's crystal in our DFT code (8 atoms): 8 s on 16 vCPUs (Intel Xeon).", "melt, quench and vibrations of the glass with PET-MAD, 6 runs (120 atoms): 2,685 to 4,186 s each on 4 vCPUs (AMD EPYC).", "r²SCAN relaxation of the glass in our DFT code, 6 runs (120 atoms): 204 to 570 s each on 16 vCPUs (AMD EPYC, Intel Xeon).", "levels of the glass in our DFT code, once with HSE06 and twice with dielectric-dependent PBE0, 6 runs (120 atoms): 371 to 1,030 s each on 16 vCPUs (AMD EPYC, Intel Xeon).", "melt and quench of the insulator on the channel with PET-MAD, 10 runs (290 atoms): 714 to 3,155 s each on 16 vCPUs (AMD EPYC, Intel Xeon).", "r²SCAN relaxation of the stack in our DFT code, 10 runs (386 atoms): 198 to 707 s each on 16 vCPUs (AMD EPYC, Intel Xeon)."]}